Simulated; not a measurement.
{"formula": "Rh4Pd2In2C", "space_group": "P4/mmm", "property": "orbital make-up of the electronic states", "method": {"name": "r²SCAN, with Löwdin's projections of the states", "program": "our DFT code", "known_error": "In our tests on 61 crystals, our DFT code and VASP agreed within 0.05 eV on a centre and 1 point on a share nine times in ten, but another choice of orbitals often changes a share by 10 to 60% of itself, and typically moves a centre by 0.1 eV, or by 0.3 for an early metal's d and 0.7 for a metal's p."}, "notes": ["Our DFT code projects the states on free atoms' orbitals, made orthogonal by Löwdin's method, and our own script averages over energy, so counts and shares are approximate.", "A shell's centre is the mean energy of the middle 80% of its filled states, over all its element's atoms, and its marks are the means around their 10% and 90% points. Its count includes its share of the bonds, so a formally empty shell has one too.", "Energies are from the Fermi level, and states are counted down to −12 eV, or −17 for In 5s, In 5p and C 2p. A shell may have gaps between its marks, so its centre is a mean and needn't be a level. Weight in a distant band can pull a mark far out, and the centre too.", "Densities of states are of both spins, and are converged to about 5%, except beside narrow peaks and in dips. Those at the Fermi level are averaged over about 0.1 eV, so beside a steep edge they take in its tail.", "The rest of the states lies in shells that aren't named, such as most elements' outer s, or in no orbital, as between the atoms. Most metals' empty p shells aren't projected on, so their neighbours' counts and shares take in part of that weight.", "These states are calculated without spin–orbit coupling, which would split In 5p."], "values": {"filled_shells": {"Rh 4d": {"electrons_per_atom": 8.1, "centre_eV": -2.49, "lower_mark_eV": -5.4, "upper_mark_eV": -0.6}, "Pd 4d": {"electrons_per_atom": 9.3, "centre_eV": -2.7, "lower_mark_eV": -4.3, "upper_mark_eV": -0.9}, "In 5s": {"electrons_per_atom": 1.1, "centre_eV": -6.26, "lower_mark_eV": -7.8, "upper_mark_eV": -1.2}, "In 5p": {"electrons_per_atom": 1.9, "centre_eV": -3.62, "lower_mark_eV": -5.9, "upper_mark_eV": -1.3}, "C 2p": {"electrons_per_atom": 3.0, "centre_eV": -6.1, "lower_mark_eV": -7.6, "upper_mark_eV": -3.1}}, "states_at_the_fermi_level_per_eV_per_atom": 0.79, "mean_states_per_eV_per_atom_in_ranges_from_the_fermi_level": {"−1.5 to 0 eV": 1.21, "−0.3 to 0 eV": 0.9, "0 to 0.3 eV": 0.63, "0 to 1.5 eV": 0.37}, "shares_at_the_fermi_level_percent": {"Rh 4d": 70, "Pd 4d": 16, "In 5s": 3, "In 5p": 3, "C 2p": 2, "the rest": 6}, "states_at_the_fermi_level_per_eV_per_atom_of_its_element": {"Rh 4d": 1.25, "Pd 4d": 0.57, "In 5s": 0.11, "In 5p": 0.1, "C 2p": 0.11}}, "structure": {"cell": {"a": 4.081, "c": 7.871}, "sites": [["Rh", "2e", 0, 0.5, 0.5], ["Rh", "2g", 0, 0, 0.2479], ["Pd", "2f", 0, 0.5, 0], ["In", "2h", 0.5, 0.5, 0.2421], ["C", "1b", 0, 0, 0.5]], "relaxed_in": "r²SCAN", "starting_structure": "a calculated one, made by putting other elements into a structure from the Materials Project or the Crystallography Open Database and relaxing it with the learned potential PET-OMat"}, "ground_state": {"method": "r²SCAN", "program": "our DFT code", "energy_above_hull_meV_per_atom": 41, "magnetic_order": "none"}, "notes_on_the_results": {"notes": ["Within 1.5 eV of the Fermi level the density of states, per eV and atom and averaged over about 0.1 eV, is highest (2.00) at −1.05 eV. It stays above half of that from −2.38 to −0.83 eV, which reaches beyond those 1.5 eV. Within 1.5 eV of the Fermi level it is lowest (0.10) at +0.60 eV."]}, "run_times": {"this_property": ["Our DFT code, r²SCAN single point with density of states (9 atoms, 405 k-points, 2,304-point k-mesh for the density of states): 16 s on 16 vCPUs (AMD EPYC)."]}}